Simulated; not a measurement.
{"formula": "ScInTe3", "space_group": "Cmc2_1", "property": "point defect", "of": {"defect": "In on Te's site", "site": ["Te", "4a", 0, 0.0582, 0.7542]}, "method": {"name": "r²SCAN+rVV10 supercell at one k-point, searched from several starting structures in PBEsol, corrected for its size, and set against HSE06's band edges", "program": "VASP 6.6.1, with our DFT code for the band edges and the permittivity, and pydefect 0.10.1 for the correction", "known_error": "This sort of defect wasn't checked systematically, but donors' levels deeper than 0.1 eV were 0.4 eV from measured ones on average, and anion vacancies' 0.6 eV; formation energies were 0.5 eV off for Schottky and Frenkel pairs, nearly all in halides, and a like calculation of neutral oxygen vacancies was 0.8 eV off."}, "notes": ["Charges from +3 to −3 were calculated, in a supercell of 50 atoms whose images lie 11.1 Å apart. There, at one mean-value k-point, away from Γ, VASP relaxed 23 defect structures with PBEsol, and then, with r²SCAN+rVV10, the best at each charge that the defect held. A relaxation stops, often at its first step in the second functional, once it is predicted to gain under 4 meV more in the first or 8 meV in the second, and that gain is counted. One that runs out of steps may have up to 50 meV left. The size correction (after Kumagai and Oba) uses a static permittivity of 9.3 to 18.2 by axis. Of two sites it is on the one that is lowest at a charge of −3, by 0.51 eV in PBEsol. Its other charges were started only there, and on another site its levels may differ.", "The remaining notes are on the crystal's structure and ground state.", "Without spin–orbit coupling, a narrow gap in r²SCAN+rVV10 of a compound of Sb, Te, Hg or Tl can be too wide as well as too narrow.", "With spin–orbit coupling a gap in r²SCAN+rVV10 is usually too narrow, so it needn't be nearer the real one than the gap without."], "values": {"host_band_gap_eV": 1.16, "stable_charges": [3, 1, -1], "further_charges_may_be_stable": true, "transition_levels": [{"charges": "+3/+1", "above_valence_band_eV": 0.01, "below_conduction_band_eV": 1.15}, {"charges": "+1/-1", "above_valence_band_eV": 0.7, "below_conduction_band_eV": 0.46}], "formation_energy_with_fermi_level_at_valence_band_top_eV": {"+3": 1.57, "+2": 1.98, "+1": 1.59, "0": 2.31, "-1": 2.99}, "formation_energy_with_fermi_level_in_mid_gap_eV": 2.17, "growth_for_these_energies": {"favours_the_defect": "most", "chemical_potentials_from_elements_at_0_K_eV": {"In": -0.64, "Te": -0.28}, "in_equilibrium_with": ["the phases into which the crystal would decompose, in its place", "solid In₂Te₃ from our own calculations", "solid In₇Te₁₀ from the Materials Project"]}, "opposite_growth": {"chemical_potentials_from_elements_at_0_K_eV": {"In": -1.03, "Te": -0.01}, "in_equilibrium_with": ["the phases into which the crystal would decompose, in its place", "solid In₂Te₃ from our own calculations", "solid In₂Te₅ from the Materials Project"], "adds_to_formation_energy_eV": 0.65}, "capture_of_a_carrier": {"charge_before": -1, "captures": "hole", "zero_phonon_line_eV": 0.68, "relaxation_energy_eV": 0.25, "mean_phonon_energy_meV": 16, "huang_rhys_factor": 15.4, "classical_barrier_to_nonradiative_capture_eV": 0.19, "emission_peak_if_radiative_eV": 0.43, "emission_width_at_300_K_eV": 0.27}}, "structure": {"cell": {"a": 4.281, "b": 21.829, "c": 7.065}, "sites": [["Sc", "4a", 0, 0.1675, 0], ["In", "4a", 0, 0.3809, 0.0804], ["Te", "4a", 0, 0.0582, 0.7542], ["Te", "4a", 0, 0.2683, 0.2816], ["Te", "4a", 0, 0.3964, 0.695]], "relaxed_in": "r²SCAN+rVV10", "starting_structure": "a calculated one from the Alexandria database"}, "ground_state": {"method": "r²SCAN+rVV10", "program": "our DFT code", "energy_above_hull_meV_per_atom": 18, "magnetic_order": "none"}, "notes_on_the_results": {"notes": ["Aligned by the mean electrostatic potential, HSE06's valence-band top lies 0.19 eV below r²SCAN+rVV10's, and its conduction-band bottom 0.23 eV above r²SCAN+rVV10's, whose gap is 0.74 eV with the supercell's settings. These values leave out spin–orbit coupling, which narrows the ground state's gap by 0.27 eV. Unless it is said below, a deep level stays put while those edges move, so its depth changes by that edge's shift.", "The level (+3/+1) takes more than one electron at once (negative U), and there the charge +2 lies 0.40 eV higher. The level (+1/−1) takes more than one electron at once, but there the charge 0 lies 0.02 eV higher, so near that a negative U isn't shown.", "At a charge of −1, it has 2 In at 3.23 to 3.27 Å, 5 Te at 3.31 to 3.73 Å and 1 Sc at 3.48 Å, where Te had 2 In at 2.80 Å, 1 Sc at 2.95 Å and 1 Te at 3.91 Å, and lies 1.2 Å off the site. At a charge of +1, it has 5 Te at 3.18 to 3.81 Å and 2 In at 3.62 Å, where Te had 2 In at 2.80 Å, 1 Sc at 2.95 Å and 2 Te at 3.91 Å (of which 1 Sc is now 4.03 Å away), and lies 1.4 Å off the site. At a charge of +3, it has 5 Te at 3.23 to 3.90 Å and 1 Sc at 3.85 Å, where Te had 2 In at 2.80 Å, 1 Sc at 2.95 Å and 2 Te at 3.91 Å (of which 2 In are now 4.53 to 4.74 Å away), and lies 1.2 Å off the site, and 2 In atoms have moved 1.0 Å away from the defect's site.", "These energies put the crystal 18 meV per atom above its competing phases of other formulas, which is within the functional's error, so it is taken as level with them, which narrows the chemical potentials' range or fixes them.", "At a charge of −1 the defect can capture a hole from the valence-band top, which frees 0.68 eV. The atoms then move, by 5.1 amu^½ Å in mass-weighted distance, and give 0.25 eV to phonons, so the emission peaks at 0.43 eV. Of that relaxation, 0.05 eV is the correction for the cell's size, mostly for the ions' polarisation beyond it. The motion and its forces are only those within the cell. By the forces that set off that motion, the phonons' mean energy is 16 meV, and so the Huang–Rhys factor is 15. That makes the band 0.15 eV wide at half its height in the cold, and 0.27 eV at 300 K. The two states' parabolas cross 0.19 eV up, which is the classical barrier to capture without light. Any error in HSE06's gap passes into these energies. This capture is at the level (0/−1), 0.68 eV above the valence-band top and 0.48 eV below the conduction-band bottom. That isn't among the levels above, since the state at a charge of 0 misses being stable by 0.02 eV where it comes nearest. In that state, with one unpaired electron and 49% of the atoms' spin on two In, one Sc and one Te, it has 5 Te at 3.24 to 3.76 Å, 2 In at 3.44 Å and 1 Sc at 3.75 Å, where Te had 2 In at 2.80 Å, 1 Sc at 2.95 Å and 2 Te at 3.91 Å, and lies 1.3 Å off the site. Stiff modes rule the phonons' mean energy, so the Huang–Rhys factor is a lower bound. In our tests in GaN, this method's emission peaks were 0.15 to 0.9 eV too low.", "It didn't settle on every site, so a lower one may have been missed. That near the valence-band top, and at so high a charge, (+3/+1) may not lie in the gap at all, given the error of the correction for the cell's size.", "The level (+3/+1) lies inside r²SCAN's own valence band, and would leave the gap if it moved with that edge to HSE06's. No charge more positive than +3 was calculated, though it may reach one, so a level may be missing, and the formation energy too high. Only the nearest neighbours are listed, so longer bonds may be left out."]}, "run_times": {"this_property": ["Our DFT code, r²SCAN single point, 2 runs (10 atoms): 9 s (36 k-points) and 17 s (120 k-points) on 4 vCPUs (AMD EPYC 9R45).", "Our DFT code, r²SCAN single point with band energies (10 atoms, 60 k-points, bands at 103 k-points): 14 s on 16 vCPUs (AMD EPYC).", "Our DFT code, r²SCAN single point with band energies, 2 runs (10 atoms): 17 s (60 k-points, bands at 16 k-points) and 19 s (80 k-points, bands at 4 k-points) on 4 vCPUs.", "Our DFT code, HSE06 single point (10 atoms, 80 k-points): 1.8 min on 32 vCPUs (AMD EPYC).", "Our DFT code, r²SCAN DFPT Γ-point phonons, permittivity and Born charges with their ground state (10 atoms, 60 k-points, 240-point k-mesh for the density and further k-points of its own for the field's response): 16 min on 4 vCPUs (Intel Xeon Platinum 8488C).", "pydefect, finite-size charge corrections, 25 runs: 2 to 4 s each on 4 vCPUs, summing to 66 s.", "Its runs, timed or not, include those on the perfect crystal, and any on an element, but not those behind its hull of competing phases."]}}